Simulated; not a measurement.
{"formula": "AlAsO4", "space_group": "P3_121", "property": "Seebeck coefficient against doping and temperature", "of": {"carriers": "electrons"}, "method": {"name": "Boltzmann equation at a constant relaxation time, on r²SCAN's bands with spin–orbit coupling", "program": "The DFT code and BoltzTraP2 26.3.1", "known_error": "In our only tests with gaps over 1 eV in r²SCAN, on three oxides and TiCoSb, whose gaps reach 2.2 eV, it fell short of all 14 measured coefficients, typically by a third. Our checks add no k-points between the lines that a note describes, so a value can occasionally be off by several times what they show, above all where many bands cross near an edge, as in a supercell."}, "notes": ["Each mass is that of one parabolic band with as many electrons and the same conductivity or Seebeck coefficient.", "The values without an axis are for grains of all orientations side by side.", "While one sign of carrier conducts, the coefficient depends on how the relaxation time changes with energy, and not on its length. The second set of values has scattering in proportion to the density of states, which in doped crystals missed measurements by more, nearly always falling short, and sometimes had the wrong sign.", "The highest power factor is sought among the dopings of 10¹⁷ to 10²¹ per cm³ that give the coefficient the carriers' own sign, and leave the Fermi level within 0.5 eV of the gap.", "Doping only moves the Fermi level in the static crystal's bands, which is crude at 10²¹ per cm³. Phonon drag and polarons are left out, and whether the crystal can be so doped or so heated isn't calculated.", "The remaining notes are on the crystal's structure and ground state.", "The gap in r²SCAN is typically 20 to 30% too narrow, by our tests."], "caution": "Some of these results are doubtful; see the notes after them.", "structure": {"cell": {"a": 5.039, "c": 11.272}, "sites": [["Al", "3a", 0.458, 0, "1/3"], ["As", "3b", 0.456, 0, "5/6"], ["O", "6c", 0.1094, 0.7024, 0.2807], ["O", "6c", 0.1185, 0.7143, 0.7864]], "relaxed_in": "r²SCAN", "starting_structure": "a measured one from the Crystallography Open Database"}, "values": {"net_doping_per_cm3": [1e+18, 1e+19, 1e+20, 1e+21], "seebeck_coefficient_microvolt_per_K": {"300 K": [-405, -214, -69, null], "600 K": [-495, -299, -125, null], "900 K": [-548, -351, -167, null]}, "seebeck_coefficient_with_scattering_by_density_of_states_microvolt_per_K": {"300 K": [-360, -173, -44, null], "600 K": [-447, -253, -88, null], "900 K": [-498, -302, -123, null]}, "seebeck_coefficient_by_axis_microvolt_per_K": {"a": {"300 K": [-404, -214, -69, null], "600 K": [-495, -299, -125, null], "900 K": [-548, -352, -168, null]}, "c": {"300 K": [-405, -214, -69, null], "600 K": [-495, -300, -125, null], "900 K": [-548, -351, -166, null]}}, "conductivity_over_relaxation_time_1e18_per_ohm_m_s": {"300 K": [0.055, 0.55, 5.2, null], "600 K": [0.053, 0.53, 5.1, null], "900 K": [0.052, 0.52, 5.0, null]}, "conductivity_over_relaxation_time_by_axis_1e18_per_ohm_m_s": {"a": {"300 K": [0.054, 0.54, 5.1, null], "600 K": [0.052, 0.52, 5.0, null], "900 K": [0.051, 0.51, 4.9, null]}, "c": {"300 K": [0.057, 0.57, 5.5, null], "600 K": [0.056, 0.55, 5.4, null], "900 K": [0.054, 0.54, 5.2, null]}}, "fermi_level_above_the_conduction_band_bottom_eV": {"300 K": [-0.06, 0.01, 0.15, null], "600 K": [-0.17, -0.04, 0.13, null], "900 K": [-0.3, -0.12, 0.11, null]}, "conductivity_mass_in_electron_masses": {"300 K": [0.51, 0.51, 0.54, null], "600 K": [0.53, 0.53, 0.55, null], "900 K": [0.54, 0.55, 0.56, null]}, "seebeck_mass_in_electron_masses": {"300 K": [0.5, 0.5, 0.51, null], "600 K": [0.51, 0.51, 0.51, null], "900 K": [0.51, 0.51, 0.51, null]}, "highest_power_factor_over_relaxation_time_1e10_W_per_m_K2_s": {"300 K": 2.9, "600 K": 8.1, "900 K": 14}, "doping_at_that_power_factor_per_cm3": {"300 K": 3e+19, "600 K": 9e+19, "900 K": 1e+20}, "seebeck_coefficient_at_that_power_factor_microvolt_per_K": {"300 K": -133, "600 K": -132, "900 K": -140}, "gap_of_these_bands_eV": 5.02}, "ground_state": {"method": "r²SCAN", "program": "dft", "energy_above_hull_meV_per_atom": 0, "magnetic_order": "none"}, "notes_on_the_results": {"notes": ["The bands have a gap of 5.02 eV, against a gap of 5.02 eV without spin–orbit coupling.", "Within 0.3 eV of their bottom, the conduction bands have minima at Γ (one valley).", "The sums count the calculated bands' states within 1.2 eV of the band edges, with BoltzTraP2's limit on the Fermi function's argument (fd._FD_XMAX) set to 60. For the second set, our script finds the mean squared velocity at each energy in bins of 0.005 meV, on up to eight randomly shifted k-meshes.", "BoltzTraP2 interpolated the bands from 186 k-points that symmetry leaves distinct, and misses further points near the edges by about 1 meV. The crystal's lattice planes lie up to 11.3 Å apart, so each k-point near a band edge was put on a line of 12 across the zone, at right angles to those planes. As a check, the sums were repeated with lines of half as many, and with a Fourier series that is smoother from one line to the next, each time with other random shifts. That changes the given tables of Seebeck coefficients and conductivities by 5% or less, with a coefficient's size taken as at least 86 μV/K and at most 500.", "A null Seebeck coefficient at one doping is where the Fermi level would lie over 0.5 eV beyond the gap, which wasn't calculated."]}, "run_times": {"this_property": ["r²SCAN+SOC single point with band energies, 4 runs (18 atoms, 50 k-points): from 13 s (bands at 3 k-points) to 1.8 min (bands at 128 k-points) on 16 vCPUs, summing to 3.0 min.", "BoltzTraP2, band interpolation and Boltzmann transport, 3 runs (18 atoms, 34 bands): from 82 s (186 irreducible k-points) to 86 s (105 irreducible k-points) on 4 vCPUs (AMD EPYC), summing to 4.2 min.", "BoltzTraP2, band interpolation and search for valleys (18 atoms, 34 bands, 64 irreducible k-points): 2 s on 4 vCPUs (Intel Xeon).", "Together these used 64 vCPU-minutes."]}}